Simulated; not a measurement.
{"formula": "CaAg8Zn2", "space_group": "C2/m", "property": "plasma frequency and Fermi velocity", "method": {"name": "r²SCAN", "program": "The DFT code and BoltzTraP2 26.3.1", "known_error": "In our tests on 28 metals, its plasma frequencies missed the measured ones by 13% in the median and were mostly too high, most of all in the magnets Fe and FeSn, at 1.7 and 2.6 times the measured."}, "notes": ["BoltzTraP2 interpolated the bands from 2378 irreducible k-points. The sums over the Fermi surface are at 300 K, without spin–orbit coupling. The plasma frequency is Drude's, unscreened. All electrons are taken to have one mean free path λ, which isn't calculated. Correlations that make electrons heavier are left out."], "values": {"plasma_frequency_eV": 5.7, "rms_fermi_velocity_1e5_m_per_s": 9.58, "resistivity_times_mean_free_path_1e-16_ohm_m2": 15.2, "lowest_plasma_frequency_eV": 5.03, "highest_plasma_frequency_eV": 6.24, "resistivity_times_mean_free_path_along_best_axis_1e-16_ohm_m2": 13.0, "resistivity_times_mean_free_path_along_worst_axis_1e-16_ohm_m2": 19.1}, "structure": {"cell": {"a": 14.528, "b": 4.213, "c": 6.746, "beta": 109.6}, "sites": [["Ca", "2a", 0, 0, 0], ["Ag", "4i", 0.1013, 0, 0.4747], ["Ag", "4i", 0.1867, 0, 0.9212], ["Ag", "4i", 0.3499, 0, 0.7742], ["Ag", "4i", 0.4505, 0, 0.28], ["Zn", "4i", 0.2741, 0, 0.3476]], "relaxed_in": "r²SCAN", "starting_structure": "a calculated one from the Alexandria database"}, "ground_state": {"method": "r²SCAN", "program": "dft", "energy_above_hull_meV_per_atom": 59, "magnetic_order": "none"}, "notes_on_the_results": {"notes": ["The plasma frequency is 6.24 eV along b, 5.78 at 14° from [10−1] and 5.03 at 28° from [101], with a root mean square of 5.70. On their own k-mesh, these sums have 0.24 states per eV and atom at the Fermi level.", "The resistivity times λ is 13.0 × 10⁻¹⁶ Ω m² along b, 14.8 at 13° from [10−1] and 19.1 at 28° from [101], with a harmonic mean of 15.2."]}, "run_times": {"this_property": ["r²SCAN single point with band energies, 10 runs (11 atoms, 240 k-points): from 12 s (bands at 448 k-points) to 49 s (bands at 793 k-points) on 16 vCPUs, summing to 4.8 min.", "BoltzTraP2, band interpolation and Boltzmann transport, 4 runs (11 atoms, 5 bands): from 13 s (121 irreducible k-points) to 41 s (2,378 irreducible k-points) on 4 vCPUs (AMD EPYC), summing to 83 s.", "Together these used 82 vCPU-minutes."]}}